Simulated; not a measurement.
{"formula": "Ti2Fe2RhIrGa2", "space_group": "P-4m2", "property": "magnetic ground state among collinear orders", "method": {"name": "r²SCAN", "program": "dft", "known_error": "On metals of V to Ni other than oxides and halides in our tests, it told rightly whether a magnet has a net moment or is an antiferromagnet in 82 of 96, made strong magnets' net moments 14% too large on average, and gave moments to 13 of 22 that have no magnetic order. Its competing phases and elements may have used any of our builds. Put on one zero, their energies agreed within 0.13 meV per atom in nine of ten, but about one magnetic run in fifty ended in another state."}, "notes": ["The moments are spins alone, and a site's is that within a sphere whose radius is about 0.4 of its atom's shortest bond.", "A label such as Fe2 counts that element's sites, in the structure's order.", "r²SCAN puts the magnetic metals Cr, Fe and Co too low in energy beside many of their compounds, so one that has been made can seem unstable, most of all where that element is among its competing phases.", "Plain r²SCAN's moments in the antiferromagnetic metals that we tested were about right where the measured ones are large, but 1 to 2 μB too high where those are about 2 μB or less. Plain r²SCAN also gives moments, small or large, to many metals that have no magnetic order."], "caution": "Some of these results are doubtful; see the notes after them.", "values": {"magnetic_order": "antiferromagnetic", "kind_of_order_is_decided_in_this_method": true, "net_moment_μB_per_formula_unit": 0.0, "site_moments_μB": {"Ti": [0.06, -0.06, 0.0], "Fe2": [0.8, -0.8]}, "with_spin_orbit": {"sizes_of_spin_moments_μB": {"Fe": {"from": 0.0, "to": 0.8}}}, "without_it_on_the_same_k_points": {"sizes_of_spin_moments_μB": {"Fe": {"from": 0.12, "to": 0.83}}}, "list_of_orders": [{"order": "the ground state's order (spins opposed in half of the Fe2–Fe2 pairs at 4.20 Å and all at 5.94 Å)", "energy_meV_per_magnetic_atom": -10.2}, {"order": "spins opposed in half of the Fe2–Fe2 pairs at 4.20 Å and 2/3 at 5.94 Å (0.5 μB on Fe)", "energy_meV_per_magnetic_atom": -1.5}, {"order": "no moments", "energy_meV_per_magnetic_atom": 0}]}, "structure": {"cell": {"a": 4.205, "c": 5.947}, "sites": [["Ti", "2g", 0, 0.5, 0.2492], ["Fe", "1a", 0, 0, 0], ["Fe", "1c", 0.5, 0.5, 0.5], ["Rh", "1b", 0.5, 0.5, 0], ["Ir", "1d", 0, 0, 0.5], ["Ga", "2g", 0, 0.5, 0.7525]], "relaxed_in": "r²SCAN", "starting_structure": "a calculated one from the Open Quantum Materials Database"}, "ground_state": {"method": "r²SCAN", "program": "dft", "energy_above_hull_meV_per_atom": 50}, "notes_on_the_results": {"notes": ["The values with spin–orbit coupling rest on a further run, with no atom moved and the spins started along c. All the others leave it out. A first run with the coupling lost most or all of the spin moments, or their order, so the values with it are from a repeat, which started from larger moments and ended lower in energy.", "By their coarse meshes of k-points, the list's energies can be several meV off.", "Spins are opposed in half of the Fe2–Fe2 pairs at 4.21 Å and in all at 5.95 Å. The spins form alternating (101) layers, 3.4 Å apart. Only some starts reach its moments, and DFT often gives such a metal moments that the real one lacks, so this one's may not be real.", "This is the lowest state found from 14 collinear starts. The list's distances and energies, per magnetic atom, are from rougher runs with fewer k-points, on the structure relaxed from parallel spins. With the two compared states relaxed and with the full k-points, this state lies 10.8 meV per magnetic atom below the state without moments. The atoms that count as magnetic here are half of the Fe."]}}